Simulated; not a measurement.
{"formula": "CsCuNpSe3", "space_group": "Cmcm", "property": "orbital make-up of the electronic states", "method": {"name": "r²SCAN+rVV10, with Löwdin's projections of the states", "program": "our DFT code", "known_error": "In our tests on 61 crystals, our DFT code and VASP agreed within 0.05 eV on a centre and 1 point on a share nine times in ten, but another choice of orbitals often changes a share by 10 to 60% of itself, and typically moves a centre by 0.1 eV, or by 0.3 for an early metal's d and 0.7 for a metal's p."}, "notes": ["Our DFT code projects the states on free atoms' orbitals, made orthogonal by Löwdin's method, and our own script averages over energy, so counts and shares are approximate.", "A shell's centre is the mean energy of the middle 80% of its filled states, over all its element's atoms, and its marks are the means around their 10% and 90% points. Its count includes its share of the bonds, so a formally empty shell has one too.", "Energies are from the valence-band top, and states are counted down to −12 eV, or −17 for Cs 5p, Np 6d and Se 4p. A shell may have gaps between its marks, so its centre is a mean and needn't be a level. Weight in a distant band can pull a mark far out, and the centre too.", "In reality the 5f states of Np are much changed by spin–orbit coupling and by correlation, which are left out, so their figures are only a rough guide.", "The shares of the highest filled and the lowest empty state are means over any states that are degenerate with them. Those within 0.3 eV can differ, since a flatter band nearby can outweigh that state.", "The rest of the states lies in shells that aren't named, such as most elements' outer s, or in no orbital, as between the atoms. Most metals' empty p shells aren't projected on, so their neighbours' counts and shares take in part of that weight.", "The empty d shell of Cs isn't projected on, so the other atoms' shares take in part of that weight.", "The d shell of Np is wide enough to take in part of the neighbours' states, so its weight in the filled states can be too high.", "These states are calculated without spin–orbit coupling, which would split Cs 5p and Se 4p.", "The remaining notes are on the crystal's structure and ground state.", "A partly filled 5f shell has several states in r²SCAN, and a calculation can end in one that is up to 0.1 eV per atom above the lowest, with another gap and another ranking of the magnetic orders.", "The ground state's moments on neptunium are the spins alone, without the orbital moments that spin–orbit coupling brings. The real moments on neptunium, and their order, may be quite different, or they may vanish.", "r²SCAN puts the filled 5f levels of neptunium too high and the empty ones too low, so the real gap may be much wider than r²SCAN's.", "r²SCAN+rVV10 can choose the wrong magnetic order, or give one to a crystal that really has none."], "values": {"filled_shells": {"Cs 5p": {"electrons_per_atom": 6.0, "centre_eV": -8.21, "lower_mark_eV": -8.5, "upper_mark_eV": -7.9}, "Cu 3d": {"electrons_per_atom": 9.7, "centre_eV": -1.76, "lower_mark_eV": -3.0, "upper_mark_eV": -0.5}, "Np 6d": {"electrons_per_atom": 2.4, "centre_eV": null, "lower_mark_eV": null, "upper_mark_eV": -1.0}, "Np 5f": {"electrons_per_atom": 4.0, "centre_eV": -0.76, "lower_mark_eV": -1.9, "upper_mark_eV": -0.2}, "Se 4p": {"electrons_per_atom": 4.6, "centre_eV": -2.3, "lower_mark_eV": -3.9, "upper_mark_eV": -0.5}}, "shares_within_0.3_eV_of_the_valence_band_top_percent": {"Se 4p": 39, "Np 5f": 30, "Cu 3d": 26, "Np 6d": 2, "the rest": 3}, "shares_within_0.3_eV_of_the_conduction_band_bottom_percent": {"Np 5f": 81, "Se 4p": 10, "Np 6d": 3, "Cu 3d": 2, "the rest": 3}, "shares_of_the_highest_filled_state_percent": {"Se 4p": 40, "Cu 3d": 31, "Np 5f": 27, "the rest": 2}, "shares_of_the_lowest_empty_state_percent": {"Np 5f": 87, "Se 4p": 6, "Np 6d": 4, "the rest": 3}}, "structure": {"cell": {"a": 4.121, "b": 15.676, "c": 10.689}, "sites": [["Cs", "4c", 0, 0.2586, 0.25], ["Cu", "4c", 0, 0.5349, 0.25], ["Np", "4a", 0, 0, 0], ["Se", "4c", 0, 0.9453, 0.25], ["Se", "8f", 0, 0.3821, 0.5589]], "relaxed_in": "r²SCAN+rVV10", "starting_structure": "a calculated one from the Open Quantum Materials Database"}, "ground_state": {"method": "r²SCAN+rVV10", "program": "our DFT code", "energy_above_hull_meV_per_atom": 0, "magnetic_order": "antiferromagnetic"}, "notes_on_the_results": {"notes": ["Part of Np 6d lies far down, among the s bands, which pull its lower mark down to −12.4 eV, and can pull its centre too, which comes out at −3.88 eV, so neither is given as a value.", "The highest energy at which Cs 5p holds most of the states is −7.87 eV, and the next band begins 2.90 eV above that."]}, "run_times": {"this_property": ["Our DFT code, r²SCAN+rVV10 single point with density of states (12 atoms, 192 k-points, 1,176-point k-mesh for the density of states, spin-polarised): 8.6 min on 16 vCPUs (Intel Xeon)."]}}